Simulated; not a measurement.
{"formula": "Bi4Te3Se3", "space_group": "Cm", "property": "dielectric response", "method": {"name": "r²SCAN perturbation theory for the field, and r²SCAN+rVV10 finite displacements for the vibrations, at 0 K", "program": "dft", "known_error": "In our tests of r²SCAN on salts of Pb or Bi, without spin–orbit coupling, the static permittivity was typically 17% from the measured one and up to 68% (12 crystals), and the electronic permittivity was typically 26% too low where it was over 10 (6 crystals)."}, "notes": ["r²SCAN can greatly overstate the polar distortion of a salt of Pb or Bi, and the frequencies and the static permittivity may then be well off.", "The indices and the reflectance, at normal incidence, hold well below the gap and above the vibrations, and the polarisability is by Clausius and Mossotti's relation. A single permittivity is a mean over directions, and the single index and the reflectance follow from the mean electronic permittivity. The principal indices are listed lowest first, and the birefringence is their spread.", "Tensors have x along a and y in the plane of a and b, and a Born tensor is that of the atom at its site's listed position, with a row for each direction of the field. An element's sites are numbered in the structure's order.", "The listed frequencies are harmonic, at Γ and transverse, with each degenerate set given once. Stability away from Γ wasn't calculated.", "The static permittivity is for a cell that keeps its shape, so it leaves out any part from a piezoelectric strain.", "The remaining notes are on the crystal's structure and ground state.", "The ground state's two gaps alone don't show whether spin–orbit coupling has inverted the bands.", "Without spin–orbit coupling, the gap in r²SCAN+rVV10 of a compound of Pb, Bi or Po can be far wider than the real one, as it is in PbTe and Bi₂Te₃.", "With spin–orbit coupling a gap in r²SCAN+rVV10 is usually too narrow, unless the bands are inverted, so it needn't be nearer the real one than the gap without."], "caution": "Some of these results are doubtful; see the notes after them.", "structure": {"cell": {"a": 20.549, "b": 4.264, "c": 7.378, "beta": 96.98}, "sites": [["Bi", "2a", 0, 0, 0], ["Bi", "2a", 0.1828, 0, 0.3901], ["Bi", "2a", 0.4979, 0, 0.4997], ["Bi", "2a", 0.6821, 0, 0.8997], ["Te", "2a", 0.4124, 0, 0.8071], ["Te", "2a", 0.7687, 0, 0.5904], ["Te", "2a", 0.9117, 0, 0.3011], ["Se", "2a", 0.092, 0, 0.6976], ["Se", "2a", 0.2568, 0, 0.0873], ["Se", "2a", 0.5904, 0, 0.1982]], "relaxed_in": "r²SCAN+rVV10", "starting_structure": "a calculated one from the Alexandria database"}, "values": {"static_permittivity": 61.0, "electronic_permittivity": 19.0, "ionic_permittivity": 41.9, "refractive_index": 4.36, "principal_refractive_indices": [3.73, 4.639, 4.658], "birefringence": 0.928, "reflectance_below_the_gap": 0.393, "electronic_polarisability_Å3_per_formula_unit": 65.7, "static_permittivity_tensor": [[18.8, 0, -7.5], [0, 84.9, 0], [-7.5, 0, 79.2]], "electronic_permittivity_tensor": [[14.0, 0, -0.9], [0, 21.7, 0], [-0.9, 0, 21.4]], "born_charges_e": [{"site": "Bi1", "mean": 5.22, "tensor": [[2.91, 0, -0.23], [0, 6.51, 0], [-0.31, 0, 6.23]]}, {"site": "Bi2", "mean": 5.45, "tensor": [[2.8, 0, -0.19], [0, 6.6, 0], [-0.22, 0, 6.97]]}, {"site": "Bi3", "mean": 4.84, "tensor": [[2.56, 0, -0.63], [0, 5.9, 0], [-0.56, 0, 6.06]]}, {"site": "Bi4", "mean": 5.54, "tensor": [[2.73, 0, -0.82], [0, 7.19, 0], [-0.82, 0, 6.71]]}, {"site": "Te1", "mean": -2.49, "tensor": [[-0.76, 0, 0.28], [0, -3.37, 0], [0.38, 0, -3.34]]}, {"site": "Te2", "mean": -2.83, "tensor": [[-1.01, 0, 0.32], [0, -3.63, 0], [0.31, 0, -3.85]]}, {"site": "Te3", "mean": -2.35, "tensor": [[-0.62, 0, 0.37], [0, -3.25, 0], [0.27, 0, -3.17]]}, {"site": "Se1", "mean": -4.74, "tensor": [[-3.39, 0, 0.4], [0, -5.44, 0], [0.3, 0, -5.39]]}, {"site": "Se2", "mean": -3.37, "tensor": [[-1.19, 0, 0.42], [0, -4.58, 0], [0.45, 0, -4.35]]}, {"site": "Se3", "mean": -5.27, "tensor": [[-4.02, 0, 0.09], [0, -5.93, 0], [0.21, 0, -5.86]]}], "infrared_active_frequencies_cm-1": [37, 38, 38, 41, 51, 51, 64, 65, 73, 74, 79, 82, 90, 108, 110, 114, 115, 117, 120, 123, 129, 131, 138, 140, 146, 151, 164], "permittivity_that_each_adds": [0.24, 0.06, 0.05, 0.74, 0.04, 0.81, 0.3, 0.04, 15.6, 14.7, 3.75, 3.5, 0.41, 0.01, 0.02, 0.0, 0.02, 0.06, 0.09, 0.01, 0.04, 0.01, 0.8, 0.08, 0.16, 0.3, 0.02], "other_optical_frequencies_cm-1": [], "highest_polar_longitudinal_frequency_cm-1": 165}, "measured": ["Measured on Bi2Se1.5Te1.5 (alloy, rhombohedral tetradymite, mixed Se/Te outer layers, R-3m): highest zone-centre phonon 160.6 cm⁻¹ (Raman spectroscopy).", "Measured on Bi2Se1.5Te1.5 (alloy, R-3m): highest zone-centre phonon 161 cm⁻¹ (Raman)."], "ground_state": {"method": "r²SCAN+rVV10", "program": "dft", "energy_above_hull_meV_per_atom": 1, "magnetic_order": "none"}, "notes_on_the_results": {"notes": ["Light that passes straight through the layers has indices of 4.639 and 4.658, which differ by 0.020. The least direct gap is only 0.48 eV in r²SCAN+rVV10, whose gaps are usually too narrow, and spin–orbit coupling is left out, so the electronic permittivity and the figures that follow from it may be far off.", "For a field straight across the layers the static permittivity is 17.9. Of the 41.9 that the ions add to the mean permittivity, 15.6 comes from the vibration at 73 cm⁻¹ (kinetic energy 62% Se and 30% Bi), 14.7 from that at 74 cm⁻¹ (41% Bi, 31% Se and 28% Te) and 3.75 from that at 79 cm⁻¹ (46% Bi, 37% Te and 18% Se). The lowest vibration that adds 0.1 or more is at 37 cm⁻¹ (77% Bi and 19% Te), and adds 0.24. The polar vibrations' mean frequency, weighted by what each adds and taken over inverse squares, is 72 cm⁻¹.", "The lowest optical vibration's kinetic energy is 77% Bi and 19% Te, and the highest one's 45% Se, 36% Bi and 19% Te.", "Spin–orbit coupling more than halves the gap in r²SCAN+rVV10, so these values, which leave it out, may be far off."]}, "run_times": {"this_property": ["r²SCAN+rVV10 finite-difference Γ-point phonons with their ground state (10 atoms, 135 k-points): 4.3 min on 16 vCPUs (AMD EPYC).", "r²SCAN DFPT permittivity and Born charges with their ground state (10 atoms, 135 k-points, further k-points of its own for the field's response): 2.7 min on 16 vCPUs (AMD EPYC).", "Together these used 1.9 vCPU-hours."]}}